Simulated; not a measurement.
{"property": "hyperfine couplings of a paramagnetic defect, as ESR and ENDOR would see them", "host": "wurtzite GaN", "formula": "GaN", "defect": "K on a site of Ga", "symbol": "K_Ga", "charge": 1, "spin_S": "3/2", "method": "Every coupling is calculated by DFT, and not measured, in the plane-wave PAW program VASP 6.6.1 (a patched build), with the tensors as in Szász, Hornos, Marsman and Gali (Phys. Rev. B 88, 075202). Each is under its method's name: the screened hybrid HSE06; DD-PBE0, an unscreened hybrid with a share of 1/ε∞ = 0.184 of exact exchange (with ε∞ from r²SCAN in our DFT code); the meta-GGA r²SCAN; or the GGA PBEsol. With less exact exchange a trapped carrier tends to spread further. The cell has 156 sites, on r²SCAN's lattice from our DFT code, with the Γ point alone, a cutoff of 405 eV and the PAW files Ga_d_GW, K_sv and N. The starting structure and the spin came from an earlier search over sites, shapes and spins, in r²SCAN and HSE06 in our DFT code. HSE06 relaxed it at that spin, aiming at forces under 0.05 eV/Å. Each method was then made self-consistent at that one structure and spin, from HSE06's orbitals. To show the one k-point's error, which is probably smaller in the hybrids, PBEsol was also run on a 2×2×2 Monkhorst–Pack mesh. The contact term includes VASP's perturbative term for the core's polarisation at N, which VASP finds with a GGA's potential in every method. It leaves out the frozen core's polarisation at Ga and K. No zero-field splitting is given, since this method can't give one for spins on heavier atoms or on separate anions. The calculation is scalar-relativistic, with no spin–orbit coupling, and so has no g shift and no orbital term. It has no vibrations either. Nuclear spins, moments and abundances are from EasySpin's table, after Stone (IAEA INDC(NDS)-0658 and 0650).", "lab_check": "For nuclei other than transition-metal guests' own, the method passed its check against 73 measured couplings of 45 centres: HSE06's median error in a coupling's size was 7%, with 65 within 30%. DD-PBE0's was 7%, r²SCAN's 10% and PBEsol's 19%. HSE06's median error in 16 measured quadrupole couplings' sizes was 8%, and 58 of 71 centres had the point group of their source's model. Signs weren't checked, and many of the measured values were read from abstracts or from others' tables. Another 8 measured centres have no finished calculation.", "known_error": "In tests in HSE06 on a few centres, the largest coupling of the atom with the most spin changed by up to 7% in a cell twice as large (5 centres, in SiC, AlN, Si₃N₄ and HfO₂), by up to 3% with a higher cutoff and finer grids (9 centres), and by under 1% when relaxed further (10). In the first two of those tests, weaker couplings changed by up to 11% and 6%. All of those were at the Γ point. For five more centres in smaller cells of InGaZnO₄, In₂O₃ and ZnO, three of them at a mean-value point, the higher cutoff and finer grids changed none by over 4%. In narrower gaps the spin reaches further, and the errors are larger: for Se⁺ in Si, in PBEsol, 512 sites on a mesh changed the nearest Si's coupling by about 20%, and a weaker one by over a factor of two. Each PAW file was tested on a few small radicals or free ions, against all-electron X2C in PySCF in the same functional, with the coupling's operator by our own code. Each isotope below has VASP's error in a for the worst test with s-like spin, and for the worst with pure p or d spin, whose a comes from polarisation alone, where there was such a test. Those errors are percentages of the all-electron HSE06 value, and a positive one lies on the side away from zero. With p or d spin, much of r²SCAN's and PBEsol's difference from HSE06 in a is this error in the core's treatment, so b and the atoms' spins compare the functionals more fairly. The field gradients weren't tested in that way. Quadrupole couplings of B, Zn, Ga, Ge and In may be somewhat off. Searching 47 defects again, with three times the random moves, found a state that was over 0.1 eV lower at 5 of their 154 stable charges (3%), all in oxides.", "definitions": "Couplings are for H = S·A·I, with the state's whole spin S, and include the sign of the isotope's magnetic moment. The isotropic part a is the contact term. The axial part b is half of the dipolar principal value of largest size, so an axial tensor has a + 2b along its axis and a − b across it. At g = 2, 28.0 MHz splits a line by 1 mT. Vzz is the electric field gradient's principal value of largest size, and η is |Vxx − Vyy|/|Vzz|. In the methods other than HSE06, b and Vzz are from the principal values whose axes lie nearest to HSE06's. An atom's spin is the net spin, in electrons, of all the space that is nearer to it than to any other atom, so a vacancy's is shared among its neighbours. The parts by angular momentum are those within its PAW sphere, which misses much of a diffuse orbital and can take in some of a neighbour's. Places are in Å from the defect's middle. They and the axes are in the Cartesian frame of the primitive cell below. A small v is a vacancy.", "notes": ["The search's lowest state has opposed spins, whose couplings one determinant can't give, so the state with those spins parallel is given by our choice.", "Another state, with Sz = 1/2, was relaxed too, and in HSE06 lies 0.00 eV above this one, which is too close to tell which is the ground state. That one has opposed spins, and so is a mixture of spin states, whose own energies usually lie further apart."], "structure_in_HSE06": {"in_words": "One K lies on a 4-fold site of Ga, with 5 N at 2.36 to 3.20 Å.", "atoms_as_element_x_y_z_spin": ["K 0.00 0.00 0.00 0.11", "N -2.00 0.97 -0.82 0.83", "N 2.00 0.97 -0.82 0.83", "N 0.00 -0.18 2.38 0.81", "N 0.00 -2.28 -0.74 0.03"]}, "spin_on_all_atoms_by_element": {"HSE06": {"Ga": -0.06, "K": 0.11, "N": 2.94}, "DD-PBE0": {"Ga": -0.05, "K": 0.11, "N": 2.94}, "r²SCAN": {"Ga": -0.07, "K": 0.11, "N": 2.96}, "PBEsol": {"Ga": 0.0, "K": 0.11, "N": 2.89}, "PBEsol on the mesh": {"Ga": 0.0, "K": 0.11, "N": 2.89}}, "isotopes": {"³⁹K": {"I": "3/2", "γ/2π_MHz/T": 1.989, "Q_barn": 0.0585, "natural_abundance_percent": 93.2581, "tests_on_radicals": {"with s-like spin": {"all_electron_a_in_HSE06_MHz": 217, "VASP's_error_percent": {"HSE06": -9, "r²SCAN": -9, "PBEsol": -7}}}}, "¹⁴N": {"I": "1", "γ/2π_MHz/T": 3.078, "Q_barn": 0.02044, "natural_abundance_percent": 99.632, "tests_on_radicals": {"with s-like spin": {"all_electron_a_in_HSE06_MHz": 127, "VASP's_error_percent": {"HSE06": 2, "r²SCAN": 13, "PBEsol": 5}}, "with pure p spin": {"all_electron_a_in_HSE06_MHz": 26.2, "VASP's_error_percent": {"HSE06": 6, "r²SCAN": 67, "PBEsol": 22}}, "VASP's_error_in_b_in_HSE06_percent": 3}}, "⁶⁹Ga": {"I": "3/2", "γ/2π_MHz/T": 10.248, "Q_barn": 0.171, "natural_abundance_percent": 60.108, "tests_on_radicals": {"with s-like spin": {"all_electron_a_in_HSE06_MHz": 1783, "VASP's_error_percent": {"HSE06": -1, "r²SCAN": -3, "PBEsol": 0}}, "with pure p spin": {"all_electron_a_in_HSE06_MHz": -310, "VASP's_error_percent": {"HSE06": 22, "r²SCAN": 31, "PBEsol": 5}}, "VASP's_error_in_b_in_HSE06_percent": -2}}}, "about_the_shells": "No symmetry was imposed on the runs. The approximate point group has those of the crystal's operations that keep the nearby atoms within 0.07 Å (0.2 Å in a flexible network, if its bonds match), and the main spins and their couplings within 15%, in HSE06 or on a mesh if one was run. Spins and tensors are averaged over it, since the supercell and its k-point often have less symmetry than the defect. Where they split like nuclei by more than that, the group found is too low. A shell is the nuclei of one element that lie about as far from the defect's middle and whose principal values match within about 5% of the largest, by symmetry or by chance. Its values are their mean, and its place, neighbours and axis are those of one of them. Only the defect's own atoms, those with the most spin and the most strongly coupled are given, and none that lies nearly as close to the defect's image in the next cell. The values are for one frozen structure, whose spin can be gathered on fewer atoms than ESR finds. A real centre that hops or tunnels between like distortions shows their average, and one on another of the host's sites may differ.", "approximate_point_group": "Cs", "shells": [{"nucleus": "³⁹K", "count": 1, "role": "the defect's own", "place_Å": "0.00 0.00 0.00", "from_the_nearest_atom_with_the_most_spin_Å": 2.36, "neighbours": "5 N at 2.36 to 3.20 Å", "spin_on_each_atom": {"HSE06": 0.114, "DD-PBE0": 0.114, "r²SCAN": 0.111, "PBEsol": 0.11, "PBEsol on the mesh": 0.112}, "spin_in_its_sphere_in_HSE06": {"s": 0.007, "p": 0.046, "d": 0.028}, "isotropic_a_MHz": {"HSE06": 17.9, "DD-PBE0": 14.3, "r²SCAN": 12.3, "PBEsol": 0.05, "PBEsol on the mesh": 0.47}, "axial_b_MHz": {"HSE06": -1.48, "DD-PBE0": -1.37, "r²SCAN": -1.2, "PBEsol": -0.94, "PBEsol on the mesh": -0.88}, "principal_values_in_HSE06_MHz": [19.7, 19.2, 15.0], "axis_of_b_in_HSE06": "0.00 0.94 0.34", "quadrupole_coupling_eQVzz/h_MHz": {"HSE06": -3.71, "DD-PBE0": -3.24, "r²SCAN": -2.33, "PBEsol": -0.93, "PBEsol on the mesh": -0.75}, "η_in_HSE06": 0.12}, {"nucleus": "¹⁴N", "count": 3, "role": "the one with the most spin in HSE06", "place_Å": "-2.00 0.97 -0.82", "neighbours": "3 Ga at 1.94 to 1.96 Å and 1 K at 2.36 Å", "spin_on_each_atom": {"HSE06": 0.826, "DD-PBE0": 0.798, "r²SCAN": 0.774, "PBEsol": 0.616, "PBEsol on the mesh": 0.63}, "spin_in_its_sphere_in_HSE06": {"s": 0.021, "p": 0.544}, "isotropic_a_MHz": {"HSE06": 10.1, "DD-PBE0": 9.1, "r²SCAN": 17.8, "PBEsol": 6.21, "PBEsol on the mesh": 6.34}, "core's_part_of_a_in_HSE06_MHz": -13.2, "axial_b_MHz": {"HSE06": 13.0, "DD-PBE0": 12.7, "r²SCAN": 12.4, "PBEsol": 9.63, "PBEsol on the mesh": 9.85}, "principal_values_in_HSE06_MHz": [36.1, -2.95, -2.91], "axis_of_b_in_HSE06": "0.83 -0.47 0.31", "quadrupole_coupling_eQVzz/h_MHz": {"HSE06": 4.09, "DD-PBE0": 3.87, "r²SCAN": 3.54, "PBEsol": 2.12, "PBEsol on the mesh": 2.24}, "η_in_HSE06": 0.03}, {"nucleus": "⁶⁹Ga", "count": 4, "place_Å": "-3.30 -0.21 -0.01", "from_the_nearest_atom_with_the_most_spin_Å": 1.94, "neighbours": "4 N at 1.92 to 1.94 Å", "spin_on_each_atom": {"HSE06": -0.007, "DD-PBE0": -0.007, "r²SCAN": -0.008, "PBEsol": -0.003, "PBEsol on the mesh": -0.003}, "spin_in_its_sphere_in_HSE06": {"s": -0.005, "p": -0.013, "d": 0.008}, "isotropic_a_MHz": {"HSE06": -31.9, "DD-PBE0": -30.4, "r²SCAN": -31.2, "PBEsol": -24.4, "PBEsol on the mesh": -24.2}, "axial_b_MHz": {"HSE06": 0.39, "DD-PBE0": 0.43, "r²SCAN": 0.54, "PBEsol": 0.68, "PBEsol on the mesh": 0.68}, "principal_values_in_HSE06_MHz": [-32.7, -31.9, -31.1], "quadrupole_coupling_eQVzz/h_MHz": {"HSE06": 16.2, "DD-PBE0": 15.6, "r²SCAN": 14.3, "PBEsol": 11.6, "PBEsol on the mesh": 11.9}, "η_in_HSE06": 0.8}, {"nucleus": "⁶⁹Ga", "count": 2, "place_Å": "1.67 0.78 2.66", "from_the_nearest_atom_with_the_most_spin_Å": 1.95, "neighbours": "4 N at 1.93 to 1.95 Å", "spin_on_each_atom": {"HSE06": -0.007, "DD-PBE0": -0.007, "r²SCAN": -0.008, "PBEsol": -0.003, "PBEsol on the mesh": -0.004}, "spin_in_its_sphere_in_HSE06": {"s": -0.005, "p": -0.012, "d": 0.007}, "isotropic_a_MHz": {"HSE06": -29.9, "DD-PBE0": -28.4, "r²SCAN": -29.3, "PBEsol": -23.0, "PBEsol on the mesh": -22.9}, "axial_b_MHz": {"HSE06": 0.43, "DD-PBE0": 0.46, "r²SCAN": 0.56, "PBEsol": 0.69, "PBEsol on the mesh": 0.68}, "principal_values_in_HSE06_MHz": [-30.8, -30.0, -29.1], "quadrupole_coupling_eQVzz/h_MHz": {"HSE06": 17.5, "DD-PBE0": 16.9, "r²SCAN": 15.8, "PBEsol": 13.3, "PBEsol on the mesh": 13.7}, "η_in_HSE06": 0.55}, {"nucleus": "⁶⁹Ga", "count": 1, "place_Å": "0.00 -2.12 2.62", "from_the_nearest_atom_with_the_most_spin_Å": 1.95, "neighbours": "4 N at 1.93 to 1.95 Å", "spin_on_each_atom": {"HSE06": -0.008, "DD-PBE0": -0.007, "r²SCAN": -0.009, "PBEsol": -0.004, "PBEsol on the mesh": -0.004}, "spin_in_its_sphere_in_HSE06": {"s": -0.005, "p": -0.013, "d": 0.007}, "isotropic_a_MHz": {"HSE06": -29.7, "DD-PBE0": -28.4, "r²SCAN": -29.5, "PBEsol": -23.7, "PBEsol on the mesh": -23.6}, "axial_b_MHz": {"HSE06": -0.36, "DD-PBE0": -0.35, "r²SCAN": -0.59, "PBEsol": -0.47, "PBEsol on the mesh": -0.44}, "principal_values_in_HSE06_MHz": [-30.4, -29.6, -29.1], "axis_of_b_in_HSE06": "0.00 1.00 0.07", "quadrupole_coupling_eQVzz/h_MHz": {"HSE06": 20.6, "DD-PBE0": 20.0, "r²SCAN": 18.8, "PBEsol": 16.1, "PBEsol on the mesh": 16.5}, "η_in_HSE06": 0.01}, {"nucleus": "⁶⁹Ga", "count": 2, "place_Å": "-1.64 0.77 -2.73", "from_the_nearest_atom_with_the_most_spin_Å": 1.96, "neighbours": "4 N at 1.92 to 1.96 Å", "spin_on_each_atom": {"HSE06": -0.004, "DD-PBE0": -0.004, "r²SCAN": -0.005, "PBEsol": -0.001, "PBEsol on the mesh": -0.001}, "spin_in_its_sphere_in_HSE06": {"s": -0.005, "p": -0.012, "d": 0.009}, "isotropic_a_MHz": {"HSE06": -27.5, "DD-PBE0": -26.4, "r²SCAN": -28.4, "PBEsol": -22.6, "PBEsol on the mesh": -22.8}, "axial_b_MHz": {"HSE06": 0.83, "DD-PBE0": 0.83, "r²SCAN": 0.83, "PBEsol": 0.93, "PBEsol on the mesh": 0.93}, "principal_values_in_HSE06_MHz": [-29.1, -27.5, -25.8], "quadrupole_coupling_eQVzz/h_MHz": {"HSE06": 20.0, "DD-PBE0": 19.3, "r²SCAN": 18.0, "PBEsol": 14.6, "PBEsol on the mesh": 14.9}, "η_in_HSE06": 0.37}, {"nucleus": "⁶⁹Ga", "count": 1, "place_Å": "-0.01 -0.18 5.17", "from_the_nearest_atom_with_the_most_spin_Å": 2.79, "neighbours": "4 N at 1.95 Å", "spin_on_each_atom": {"HSE06": -0.003, "DD-PBE0": -0.003, "r²SCAN": -0.004, "PBEsol": -0.002, "PBEsol on the mesh": -0.001}, "spin_in_its_sphere_in_HSE06": {"s": -0.001, "p": -0.004}, "isotropic_a_MHz": {"HSE06": -3.46, "DD-PBE0": -2.81, "r²SCAN": -3.46, "PBEsol": -2.23, "PBEsol on the mesh": -1.69}, "axial_b_MHz": {"HSE06": 0.12, "DD-PBE0": 0.13, "r²SCAN": 0.07, "PBEsol": 0.13, "PBEsol on the mesh": 0.17}, "principal_values_in_HSE06_MHz": [-3.6, -3.57, -3.21], "axis_of_b_in_HSE06": "0.00 -0.07 1.00", "quadrupole_coupling_eQVzz/h_MHz": {"HSE06": -1.13, "DD-PBE0": -1.11, "r²SCAN": -1.07, "PBEsol": -1.03, "PBEsol on the mesh": -0.98}, "η_in_HSE06": 0.07}, {"nucleus": "¹⁴N", "count": 3, "place_Å": "-0.01 -2.04 4.56", "from_the_nearest_atom_with_the_most_spin_Å": 2.87, "neighbours": "4 Ga at 1.94 to 1.95 Å", "spin_on_each_atom": {"HSE06": 0.047, "DD-PBE0": 0.05, "r²SCAN": 0.052, "PBEsol": 0.057, "PBEsol on the mesh": 0.059}, "spin_in_its_sphere_in_HSE06": {"s": 0.002, "p": 0.035}, "isotropic_a_MHz": {"HSE06": 1.7, "DD-PBE0": 1.56, "r²SCAN": 1.92, "PBEsol": 1.07, "PBEsol on the mesh": 1.22}, "core's_part_of_a_in_HSE06_MHz": -0.86, "axial_b_MHz": {"HSE06": 0.91, "DD-PBE0": 0.96, "r²SCAN": 1.0, "PBEsol": 0.99, "PBEsol on the mesh": 1.04}, "principal_values_in_HSE06_MHz": [3.52, 0.8, 0.78], "axis_of_b_in_HSE06": "0.00 -0.56 0.83", "quadrupole_coupling_eQVzz/h_MHz": {"HSE06": 0.18, "DD-PBE0": 0.18, "r²SCAN": 0.19, "PBEsol": 0.24, "PBEsol on the mesh": 0.2}, "η_in_HSE06": 0.66}], "agreement_between_methods": {"about": "Each is against HSE06. The overlap is 1 − Σ|s − s′|/Σ(|s| + |s′|) over all atoms, and is 1 where their spins are the same. The counts and the mean are over the shells above that have a principal value of 5 MHz or more in HSE06, and the mean is of the changes' sizes, in the principal value whose axis lies nearest to that of HSE06's largest.", "DD-PBE0": {"overlap_of_the_atoms'_spins": 0.97, "shells_with_the_same_sign_of_a": "6 of 6", "same_strongest_shell": true, "mean_change_in_the_largest_principal_value_percent": 7}, "r²SCAN": {"overlap_of_the_atoms'_spins": 0.94, "shells_with_the_same_sign_of_a": "6 of 6", "same_strongest_shell": true, "mean_change_in_the_largest_principal_value_percent": 9}, "PBEsol": {"overlap_of_the_atoms'_spins": 0.8, "shells_with_the_same_sign_of_a": "6 of 6", "same_strongest_shell": true, "mean_change_in_the_largest_principal_value_percent": 34}}, "host_crystal": {"space_group": "P6_3mc", "primitive_cell_Å": ["3.1839 0.0000 0.0000", "-1.5920 2.7574 0.0000", "0.0000 0.0000 5.1846"], "supercell_matrix": [[3, -1, 1], [-2, -3, 2], [1, -2, -2]], "nearest_image_Å": 12.6}, "run_times": ["a rough start in PBEsol or PBEsol+U, an HSE06 relaxation, and the couplings in HSE06 and then in the three other methods, and in PBEsol on a mesh, in VASP (156 atoms): 9,158 s on 32 vCPUs (AMD EPYC).", "a rough start in PBEsol or PBEsol+U and an HSE06 relaxation of the other state, in VASP (156 atoms): 4,078 s on 32 vCPUs (AMD EPYC)."]}